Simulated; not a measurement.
{"formula": "Pb4Ga4GeS12", "space_group": "P-42_1c", "property": "relaxed structure and ground state", "method": {"name": "rev-vdW-DF2", "program": "VASP 6.6.1", "in_general": "The crystal is relaxed with density functional theory in VASP, a plane-wave PAW code, using rev-vdW-DF2, a nonlocal van der Waals functional, with spin. DFT starts from a learned potential's guess (PET-MAD or PET-OMat) where that lies near the starting structure, and from the starting structure too where the guess goes far. A few collinear magnetic orders are tried wherever a moment survives, and the relaxation keeps the starting symmetry unless such an order lowers it. All this is at 0 K, for perfectly ordered crystals, without zero-point energy, spin–orbit coupling or a Hubbard U. VASP gives the energies, forces and stresses, and our own optimiser moves the atoms and the cell, with the stress corrected for the finite cutoff.", "caveats": ["Spin–orbit coupling, which is left out, may narrow this gap. In our tests on 186 insulators with lead, pooled over methods from PBE and r²SCAN to hybrids and G₀W₀, it took 0.3 eV off the gap in the median, and up to 1.4."]}, "structure": {"cell": {"a": 12.776, "c": 6.093}, "sites": [["Pb", "8e", 0.0094, 0.3167, 0.4175], ["Ga", "8e", 0.1483, 0.7657, 0.954], ["Ge", "2a", 0, 0, 0], ["S", "8e", 0.0177, 0.6414, 0.9552], ["S", "8e", 0.091, 0.0963, 0.2419], ["S", "8e", 0.1884, 0.7974, 0.3156]], "relaxed_in": "rev-vdW-DF2", "starting_structure": "a measured one from the Crystallography Open Database", "before_relaxation": {"space_group": "P-42_1c", "cell": {"a": 12.673, "c": 6.128}, "sites": [["Pb", "8e", 0.0106, 0.3139, 0.4118], ["Ga", "8e", 0.1482, 0.7645, 0.9509], ["Ge", "2a", 0, 0, 0], ["S", "8e", 0.0176, 0.6401, 0.9641], ["S", "8e", 0.0933, 0.0957, 0.2388], ["S", "8e", 0.1912, 0.797, 0.3044]]}}, "values": {"volume_Å3_per_atom": 23.68, "density_g_per_cm3": 5.23, "formation_energy_eV_per_atom": -0.639, "band_gap_eV": 2.16, "least_direct_gap_eV": 2.26, "magnetic_order": "none"}, "measured": ["Measured at an unlisted temperature: a = 12.673 Å and c = 6.128 Å (Chen et al., Inorganic Chemistry, 2013; COD 4335589). The relaxed volume is 1.1% larger. In the measured cell, the relaxed fractional coordinates put every atom within 0.08 Å of its measured place."], "notes_on_the_results": {"notes": ["Relaxed Pb₄Ga₄GeS₁₂: space group P-42_1c, 42 atoms in the primitive cell, 23.68 Å³ per atom, 5.23 g/cm³", "Neighbours: Pb has 7 S at 2.87 to 3.38 Å [1 more S at 3.80 Å]. Ga has 4 S (1 at 2.28, 2 at 2.30 and 1 at 2.31 Å) [GaS₄ tetrahedron, angles 104 to 115°]. Ge has 4 S at 2.24 Å [GeS₄ tetrahedron, angles 98 to 116°]. S1 has 1 Ga at 2.30 Å and 4 Pb at 2.87 to 3.34 Å. S2 has 1 Ge at 2.24 Å, 1 Ga at 2.28 Å (Ge–S–Ga 103°) and 1 Pb at 3.19 Å. S3 has 2 Ga at 2.30 and 2.31 Å (107° apart) and 2 Pb at 2.98 and 3.38 Å. The shortest Pb–Ga distance is 3.55 Å, Ga–Ge 3.55 Å and Ga–Ga 3.71 Å.", "Formation energy: −0.639 eV per atom, from fcc Pb (space group Fm-3m), α-Ga (space group Cmce), Ge (space group Fd-3m) and orthorhombic S₈ (space group Fddd).", "Magnetism: no moments survive from a start with parallel spins.", "Band gap (rev-vdW-DF2): 2.16 eV, indirect, from M to A. The least direct gap is 2.26 eV, at A. Spin–orbit coupling, which is left out, may narrow this gap. In our tests on 186 insulators with lead, pooled over methods from PBE and r²SCAN to hybrids and G₀W₀, it took 0.3 eV off the gap in the median, and up to 1.4."]}, "run_times": {"this_calculation": ["The learned potential PET-MAD, first guess at the structure, which DFT may not use (42 atoms): 26 s on 4 vCPUs (AMD EPYC).", "VASP, rev-vdW-DF2 single point, 2 runs (42 atoms): 3.2 min (4 k-points, spin-polarised, light settings) and 6.1 min (24 k-points) on 32 vCPUs (AMD EPYC).", "The learned potential PET-OMat, finite-difference Hessian to precondition DFT's relaxation (42 atoms): 13 s on 4 vCPUs (Intel Xeon).", "VASP, rev-vdW-DF2 relaxation (42 atoms, 4 k-points, 4 steps): 8.9 min on 32 vCPUs (Intel Xeon).", "VASP, rev-vdW-DF2 single point with band energies (42 atoms, 12 k-points, bands at 64 k-points): 26 min on 32 vCPUs (AMD EPYC).", "Together these used 24 vCPU-hours."]}}